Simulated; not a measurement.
{"formula": "ScRu2Ge", "space_group": "P4/mmm", "property": "plasma frequency and Fermi velocity", "method": {"name": "r²SCAN", "program": "The DFT code and BoltzTraP2 26.3.1", "known_error": "In our tests on 28 metals, its plasma frequencies missed the measured ones by 13% in the median and were mostly too high, most of all in the magnets Fe and FeSn, at 1.7 and 2.6 times the measured."}, "notes": ["BoltzTraP2 interpolated the bands from 315 irreducible k-points. The sums over the Fermi surface are at 300 K, without spin–orbit coupling. The plasma frequency is Drude's, unscreened. All electrons are taken to have one mean free path λ, which isn't calculated. Correlations that make electrons heavier are left out."], "structure": {"cell": {"a": 4.3, "c": 3.153}, "sites": [["Sc", "1a", 0, 0, 0], ["Ru", "2e", 0, 0.5, 0.5], ["Ge", "1c", 0.5, 0.5, 0]], "relaxed_in": "r²SCAN", "starting_structure": "a calculated one from the Alexandria database"}, "values": {"plasma_frequency_eV": 5.08, "rms_fermi_velocity_1e5_m_per_s": 5.74, "resistivity_times_mean_free_path_1e-16_ohm_m2": 11.5, "lowest_plasma_frequency_eV": 4.92, "highest_plasma_frequency_eV": 5.38, "resistivity_times_mean_free_path_along_best_axis_1e-16_ohm_m2": 10.1, "resistivity_times_mean_free_path_along_worst_axis_1e-16_ohm_m2": 12.3}, "ground_state": {"method": "r²SCAN", "program": "dft", "energy_above_hull_meV_per_atom": 62, "magnetic_order": "none"}, "notes_on_the_results": {"notes": ["The plasma frequency is 4.92 eV in the ab plane and 5.38 along c, with a root mean square of 5.08. On their own k-mesh, these sums have 0.44 states per eV and atom at the Fermi level.", "The resistivity times λ is 12.3 × 10⁻¹⁶ Ω m² in the ab plane and 10.1 along c, with a harmonic mean of 11.5."]}, "run_times": {"this_property": ["r²SCAN single point with band energies, 3 runs (4 atoms, 784 k-points): from 6 s (bands at 135 k-points) to 11 s (bands at 320 k-points) on 4 vCPUs (AMD EPYC), summing to 26 s.", "BoltzTraP2, band interpolation and Boltzmann transport, 2 runs (4 atoms, 4 bands): 6 s (135 irreducible k-points) and 6 s (315 irreducible k-points) on 4 vCPUs (AMD EPYC).", "Together these used 2.5 vCPU-minutes."]}}